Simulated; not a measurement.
{"defect": "a dangling bond on Si, backed by three Si (a model of the Pb1 centre)", "passivant": "H", "place": "1.1 Å into the Si from interface 1, Si(001) under SiO₂", "stack": "SiO₂ on Si(001) (model 3)", "series": ["one dangling bond's passivants (at H109, a dangling bond on Si, backed by three Si (a model of the Pb1 centre)) in a stack of SiO₂ on Si(001) (model 3), by the passivant", "H on the dangling bonds in a stack of SiO₂ on Si(001) (model 3)", "H, at the dangling bond that H109 leaves in a stack of SiO₂ on Si(001) (model 3), and in stacks of the same bonding, by the channel's share of Ge"], "model": "The clean cell has 208 atoms and is 10.9 × 10.9 Å in the plane. It repeats 18 Å of Si and 12 Å of amorphous SiO₂, with no vacuum. In the plane the Si has r²SCAN's lattice constant (a = 5.444 Å). The film is one small, fully bonded network of about 2.2 g/cm³, which stands in for the glass. The channel's atoms with one, two and three bonds to O number 2, 5 and 2 at interface 1, and 2, 5 and 0 at interface 2. The cell is one of 48 networks that were annealed by switching bonds under a model of springs, with six H atoms on chosen sorts of site. The learned potential PET-MAD relaxed the lowest, and r²SCAN chose among eight for a low energy, a clean gap, a small field in the channel and a usual density. The cell was aged until 47 anneals and pushes with PET-MAD proposed nothing that r²SCAN put 0.01 eV lower. r²SCAN then relaxed its atoms and its period. A real interface has many local structures, and this is only one. The disorder of so small a cell leaves a built-in field of about 0.5 V/nm in the film, in HSE06, which shifts its levels with depth.", "method": "Plane-wave PAW DFT in our DFT code, with waves that fade out about a cutoff of 510 eV and end at 561, the one k-point (¼, ¼, ¼) and 0.01 eV of Gaussian smearing. The meta-GGA r²SCAN and the screened hybrid HSE06 each relaxed all the atoms, at a fixed lattice. The learned potential PET-MAD, which knows no charge, relaxed 12 starts of the bare defect and 13 with the passivant, and proposed their forms. Rough neutral single points, and then the relaxed states' orbitals, suggested which charges could be stable with the Fermi level between about -1.6 and 2.7 eV on HSE06's scale below. No charge past ±4 was tried, nor past ±2 in a cell that differs from the clean one only by an O atom or an added H. r²SCAN relaxed the likeliest forms, and any that were built by rule, with the charge +1, 0 or −1 when bare and 0 with the passivant. In each charge that the passivated one held, it also relaxed any new form among the lowest two that another learned potential found from those forms and 32 or more distortions. HSE06 relaxed the lowest of them, and further starts. Each charge's lowest state was then solved again with a free spin and a search for lower electronic states. A charge counts only if it stays at the defect, and its periodic images are removed by this study's own solution of Komsa and Pasquarello's model for layered dielectrics. The single points are only of the charges that HSE06 holds. So small a cell can't show a shallow level. A layer's band edges are calculated apart, in the same functional on a k-mesh, and lined up by the potential at its inner atoms. They are the bulk material's, and lack a thin layer's confinement, though a monolayer's are those of the lone sheet. A crystal's have r²SCAN's shift from spin–orbit coupling, which nothing else has, and a glass's lie in the tails of its bands. No energy has vibrations or temperature.", "known_errors": "Against 10 measured activation energies of H₂'s reaction with dangling bonds and of the H's loss, with zero-point terms, HSE06 was 0.35 eV off on average (16% of their size). That missed our marks, but beat predicting no change between like cases. The others' mean misses were: HISS 0.36 eV (17%), r²SCAN 0.39 eV (18%). At the Si and Ge of a channel, its barriers counted from H₂ in the gas were on average 0.33 eV too low (21%), and its energies to free an H atom 0.48 eV too high (18%). Some of the measured barriers count from H₂ dissolved in the oxide, which could move that first error by 0.1 eV (6%) either way. Those are all in Si, SiGe, SiC or SiO₂, and no other material's, passivant's or step's energy was checked. r²SCAN's anharmonic X–H stretches were on average 2.6% from 12 measured ones, some of them on free surfaces. That failed our check, as it did no better between like cases than predicting no change. Against 10 measured levels of dangling bonds at Si and SiC under SiO₂, HSE06 was 0.58 eV off on average (28% of the gap). That failed our check, as it did no better between like cases than predicting no change. On Si its +1/0 levels were on average 0.31 eV too low (28%), and its 0/−1 levels 0.13 eV too high (12%). On SiC those of a C adatom over a second-layer C, which may not be the measured centre, were 2.01 eV too high (62%). Against 46 measured levels of main-group defects in bulk crystals, placed in the middle of such stacks' channels, HSE06 gave a value for 43, and was 0.13 eV off on average (7% of the gap). That missed our marks, but beat predicting no change between like cases. Against 24 measured levels of transition metals placed likewise, HSE06 was 0.18 eV off on average (13% of the gap). That passed our check. Against 9 measured levels in insulators, which are less surely assigned, HSE06 gave a value for 7, and was 0.54 eV off on average (8% of the insulator's calculated gap), mostly too low. That missed our marks, but beat predicting no change between like cases. Against 36 measured valence offsets at insulators, HSE06 was 0.73 eV off on average (36% of their size), mostly too low. That missed our marks, but beat predicting no change between like cases. HSE06's isotropic hyperfine couplings were a median of 22% from 9 measured ones. That missed our marks, but beat predicting no change between like cases. This stack's HSE06 barrier for holes from Si into amorphous SiO₂, as a mean over its interfaces, is 0.69 eV (15%) under the median of 4 laboratories' measurements. This stack's HSE06 barrier for electrons from the valence edge of Si into amorphous SiO₂, as a mean over its interfaces, is 0.55 eV (13%) under the median of 2 laboratories' measurements. A 4×4 k-mesh moved r²SCAN's formation energies of seven defects by up to 0.03 eV (about 1%) in a stack on Si that is 12 Å wide, and a Si vacancy's by 0.18 eV (about 5%) in one of 11 Å. The search for forms had one round unless the method says two, and it can miss a lower one, above all in a glass. After one round, a harder search put some charge over 0.1 eV lower in r²SCAN in 18 of 70 random defects, by 0.55 eV on average (19% of those formation energies) and up to 1.3. After two, a third round did so in 8 of 50 others, by 0.47 eV on average (23% of those formation energies) and up to 1.0. A state with fewer than two unpaired electrons had our DFT code's light search for lower electronic states, and its standard one lowered none of 180 such states. In 139 defects, VASP's r²SCAN levels on the same structures differed by 0.02 eV on average (0.8% of the first layer's HSE06 gap). In 73 cases drawn at random, a wider search from another seed found a passivated form over 0.1 eV lower in r²SCAN for 21, by up to 3.44 eV (74% of its binding energy). In 69 cases, VASP's r²SCAN binding energy on the same structures differed by 0.03 eV on average (0.5%).", "notes": ["The passivated site is the clean stack's own, which was built round this H.", "In each charge the search preferred forms in which the passivant stays as a cap on that atom. One with other bonds can be lower.", "The lone interstitial: In HSE06's charge +1 it brings the new bonds Si55–H209 and Si64–H209. In HSE06's charge −1 it brings the new bond Si64–H209.", "With the passivant: No other charge was run, as no form had an orbital at the defect that could take one in that range. This cell can't show a shallow level."], "conventions": "Edges, levels and orbitals count from each functional's own valence edge of Si, where that layer comes nearest to the bare defect, though a lone interstitial inside that layer counts from the edge at its own place. A built-in field makes that edge vary with depth, which moves any energy that changes the charge. A binding energy is what it takes to remove the passivant, and a reaction energy is negative where passivation gives energy off. An energy at an edge or at mid-gap has the Fermi level there in Si, and each defect in its lowest held charge. Atoms keep their numbers in the clean stack, added ones follow those, and z runs across the layers. Each near atom is at its periodic image nearest the defect, so a bond may cross the cell's edge. An IAO charge is an atom's charge in our DFT code's intrinsic atomic orbitals.", "band_edges_eV": {"HSE06": {"Si": {"valence": 0.0, "conduction": 1.13}, "amorphous SiO₂": {"valence": -3.42, "conduction": 4.05}}, "HISS": {"Si": {"valence": 0.0, "conduction": 1.41}, "amorphous SiO₂": {"valence": -3.92, "conduction": 4.62}}, "TASK": {"Si": {"valence": 0.0, "conduction": 1.0}, "amorphous SiO₂": {"valence": -3.24, "conduction": 5.26}}, "r²SCAN": {"Si": {"valence": 0.0, "conduction": 0.76}, "amorphous SiO₂": {"valence": -2.85, "conduction": 3.52}}, "G₀W₀ from HSE06, in the bulk crystal, on HSE06's scale, with no like correction to the defect's levels": {"known_error": "G₀W₀'s edges aren't shown to be better than the hybrids'. It has no vertex terms or vibrations, its gap of Si is 1.41 eV, or 26% over the 1.12 measured at room temperature, and a start from r²SCAN made seven crystals' gaps 6 to 15% narrower.", "Si": {"valence": -0.55, "conduction": 0.86}}}, "binding_energy_eV": {"against a free H atom": {"with both in charge 0": {"HSE06": 3.31, "HISS": 3.38, "r²SCAN": 3.32}, "at the valence edge": {"HSE06": 3.19, "HISS": 3.16, "r²SCAN": 3.32}, "at mid-gap": {"HSE06": 3.31, "HISS": 3.38, "r²SCAN": 3.32}, "at the conduction edge": {"HSE06": 3.27, "HISS": 3.38, "r²SCAN": 3.32}}, "against interstitial H, as found at one place 8.3 Å into the Si": {"at the valence edge, where HSE06 gives that the charge +1": {"HSE06": 1.81, "r²SCAN": 2.06}, "at mid-gap, where HSE06 gives that the charge +1": {"HSE06": 2.49, "r²SCAN": 2.43}, "at the conduction edge, where HSE06 gives that the charge −1": {"HSE06": 2.27, "r²SCAN": 2.38}}}, "reaction_energy_at_mid-gap_eV": {"exchanging atoms with H₂ molecules": {"HSE06": -1.05, "HISS": -1.12, "r²SCAN": -0.99}}, "effect on the gap of Si": {"bare, it has a deep level in the gap; with the passivant, it is neutral across the gap": ["HSE06", "HISS"], "bare, it is neutral across the gap; with the passivant, it is neutral across the gap": ["r²SCAN"]}, "lowest_held_charges_as_the_Fermi_level_rises_through_that_gap": {"bare": {"HSE06": ["+1", "0", "−1"], "HISS": ["+1", "0"], "TASK": ["0", "−1"], "r²SCAN": ["0"]}, "passivated": {"HSE06": ["0"], "HISS": ["0"], "r²SCAN": ["0"]}}, "charge_transition_levels_eV": {"bare": {"+1/0": {"HSE06": 0.12, "HISS": 0.22, "TASK": -0.2, "r²SCAN": -0.14}, "0/−1": {"HSE06": 1.08, "HISS": 1.42, "TASK": 0.89, "r²SCAN": 0.83}}, "passivated": "No deep level was found."}, "agreement_of_the_functionals": {"spread_of_the_binding_energy_at_mid-gap": "0.07 eV, or 2% of HSE06's binding energy", "all_give_the_reaction_with_the_elements_one_sign": true, "all_give_one_effect_on_the_gap": false}, "bare_at_mid-gap_in_HSE06": [{"charge": "0", "net_spin_moment_mu_B": 1, "atoms": [{"atom": "Si102", "bonds_angstrom": {"Si91": 2.315, "Si94": 2.323, "Si97": 2.338}, "bond_angles_degrees": [108.3, 109.2, 113.2], "iao_charge": -0.11, "iao_charge_in_the_clean_stack": 0.0}], "largest_move_of_a_host_atom_angstrom": {"within 5 Å": 0.1, "beyond": 0.06}, "hirshfeld_spins": {"Si102": 0.57}, "hyperfine_couplings_MHz": [{"atom": "Si102", "isotope": "Si-29", "isotropic": -316.3, "principal_values": [-459.8, -245.2, -243.8]}, {"atom": "Si81", "isotope": "Si-29", "isotropic": -33.0, "principal_values": [-41.3, -29.9, -27.7]}, {"atom": "Si86", "isotope": "Si-29", "isotropic": -21.7, "principal_values": [-31.1, -17.4, -16.5]}, {"atom": "Si97", "isotope": "Si-29", "isotropic": -10.1, "principal_values": [-16.4, -8.1, -5.8]}], "localised_orbitals": [{"eV": -0.15, "spin": "up", "filling": 1.0, "share_on_the_near_atoms": 0.55, "largest_shares": {"Si102": 0.27, "Si91": 0.05, "Si81": 0.04, "Si94": 0.04}}, {"eV": 1.39, "spin": "down", "filling": 0.0, "share_on_the_near_atoms": 0.59, "largest_shares": {"Si102": 0.31}}], "included_correction_for_periodic_images_eV": 0.0}], "passivated_in_HSE06": [{"charge": "0", "net_spin_moment_mu_B": 0, "atoms": [{"atom": "Si102", "bonds_angstrom": {"H109": 1.473, "Si91": 2.33, "Si97": 2.335, "Si94": 2.343}, "bond_angles_degrees": [100.9, 108.7, 109.7, 110.9, 113.0, 113.2], "iao_charge": 0.0, "iao_charge_in_the_clean_stack": 0.0}, {"atom": "H109", "bonds_angstrom": {"Si102": 1.473}, "iao_charge": -0.06, "iao_charge_in_the_clean_stack": -0.06}], "distances_across_the_defect_angstrom": {"Si102–H109": 1.47}, "largest_move_of_a_host_atom_angstrom": {"within 5 Å": 0.0, "beyond": 0.0}, "included_correction_for_periodic_images_eV": 0.0, "near_atoms_angstrom": {"H109": [-0.21, 0.2, 0.68], "Si102": [0.21, -0.2, -0.68], "Si97": [1.8, -1.83, -0.2], "Si91": [1.2, 1.54, -1.87], "Si94": [-1.52, -1.17, -1.92], "O152": [-2.35, 0.61, 1.47], "O191": [-0.35, 2.59, 1.52], "O197": [1.28, -2.59, 1.13], "Si125": [-1.92, 2.17, 1.7], "O108": [3.32, -1.24, -0.2], "O171": [-3.15, -1.84, 0.77], "Si101": [-2.63, -2.69, -0.53], "O107": [2.04, -2.98, -1.32], "O177": [1.65, -1.25, 3.28], "Si138": [1.01, -2.6, 2.72], "Si123": [-3.6, -0.44, 1.44], "Si81": [2.55, 0.2, -3.22], "O173": [-0.57, -2.67, 3.09], "Si86": [-0.3, -2.54, -3.38]}}], "hydrogen's_vibrations_in_r²SCAN": {"charge": "0", "stretches_with_only_that_bond's_atoms_moving_per_cm": [{"bond": "Si102–H109", "length_angstrom": 1.475, "with_H": {"harmonic": 2282, "anharmonic_fundamental": 2220}, "with_D": {"harmonic": 1642, "anharmonic_fundamental": 1610}}], "harmonic_modes_of_its_H_with_all_other_atoms_held_per_cm": [604, 666, 2250], "their_zero_point_energy_eV": {"H": 0.218, "D": 0.154}}, "run_times": ["r²SCAN relaxation in our DFT code, 42 runs (207 to 209 atoms): 34 to 818 s each on 16 vCPUs (AMD EPYC, Intel Xeon).", "search of the defect's forms with the learned potential PET-MAD, 4 runs (207 to 209 atoms): 206 to 245 s each on 16 vCPUs (AMD EPYC, Intel Xeon).", "r²SCAN single point with a search for lower states in our DFT code, 8 runs (207 to 209 atoms): 65 to 288 s each on 16 vCPUs (AMD EPYC, Intel Xeon).", "r²SCAN rough single points on the proposed forms in our DFT code, 10 runs (207 to 209 atoms): 12 to 121 s each on 16 vCPUs (AMD EPYC, Intel Xeon).", "HSE06 relaxation in our DFT code, 2 runs (208 atoms): 12 to 17 s each on one H200.", "HSE06 single point with a search for lower states in our DFT code, 5 runs (207 to 208 atoms): 25 to 32 s each on one H200.", "HSE06 relaxation in our DFT code, 7 runs (207 to 209 atoms): 184 to 896 s each on 16 vCPUs (AMD EPYC, Intel Xeon, Intel Xeon 6975P-C, Intel Xeon Platinum 8488C).", "HISS single point with a search for lower states in our DFT code, 5 runs (207 to 208 atoms): 44 to 54 s each on one H200.", "TASK single point with a search for lower states in our DFT code, 4 runs (207 to 208 atoms): 72 to 162 s each on 16 vCPUs (AMD EPYC).", "relaxations with a learned potential, and not DFT, 7 runs (208 to 209 atoms): 4 to 12 s each on one shared H100.", "r²SCAN displacements of hydrogen in our DFT code (208 atoms): 181 s on 16 vCPUs (AMD EPYC).", "HSE06 single point with a search for lower states in our DFT code, 3 runs (209 atoms): 700 to 925 s each on 16 vCPUs (AMD EPYC)."]}